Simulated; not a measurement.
{"property": "how strain changes a hop's barrier", "host": "bixbyite Y2O3", "formula": "Y2O3", "defect": "Ge on a site of Y paired with a vacancy of Y", "symbol": "Ge_Y–v_Y", "method": "Plane-wave PAW DFT, in a supercell of 160 sites with one k-point away from Γ, Gaussian smearing of 0.01 eV and no symmetry, at 0 K and without vibrations, dispersion or spin–orbit coupling. The starts are the lowest form and the highest saddle of the lowest path for long-range travel that a search with elastic bands had found in r²SCAN, without strain and with an older build. That path keeps the vacancy within 5.2 Å of the guest. r²SCAN relaxed the atoms to 0.005 eV/Å without strain, and to 0.01 at each strain of the series. The saddle, to twice those forces, came from a minimum-mode search that tested its curvature and order once but not its ends, and was mostly followed by relaxations across that mode and our own Newton steps along it. HSE06 and PBEsol each moved the atoms again, without strain. Each method has its own lattice and elastic constants, and its cutoff's middle is 570 eV in r²SCAN, 510 eV in HSE06 and 510 eV in PBEsol. Each relaxed cell was searched for lower electronic states. A strained one starts from the unstrained structure and magnetic order, so another form may come lower under strain. Dipoles come from the stress less the perfect supercell's, averaged over the defect's own symmetry. Charged formation energies have Kumagai and Oba's correction, with r²SCAN's static permittivity and its slope in the strain. Their dipoles take the band edge's own slope, in place of the program's estimated offset. A barrier is a plain difference of energies.", "known_error": "This kind missed its check against measurements. The main methods missed five measured migration volumes, all small, by 93% of their mean size on average. Only one was in a host with a gap, germanium, where r²SCAN has the right sign but over twice the size. No saddle's anisotropy was checked. A migration volume can depend on the supercell's size, mostly in oxides and Ge. In r²SCAN a larger supercell changed 13 of 77 migration volumes by over 10% and 0.5 Å³, with a median of 19% among those. Ten of them were among the 32 in oxides, and two among the five in Ge.", "definitions": "Strain and stress are positive in tension. The conventional cell's a lies along x and its b in the plane of x and y, and tensors are listed as xx, yy, zz, yz, xz and xy. The elastic dipole is minus the formation energy's slope in the strain, with the atoms' chemical potentials fixed. The relaxation volume is that energy's slope in the pressure, where 1 Å³ is 6.24 meV/GPa. It's the crystal's change of volume at a fixed number of sites. An atom's listed neighbours are only its nearest, and may leave out bonds that are over about a tenth longer. So these volumes and the series leave out the new site that a vacancy's atom may take elsewhere, which its formation volume and enthalpy would include. A charged defect's values depend on where its electrons go, and have the Fermi level tied to the valence band's top unless they name the conduction band. Where a strain splits either edge, dipoles and slopes take its mean. The barrier is the saddle's energy over the lowest form's, which needn't lie beside it, and leaves out the defect's formation. The migration dipole is the saddle's less the mean over the lowest form's orientations, and a positive migration volume means that pressure raises the barrier. Under biaxial strain the crystal is a film on the named plane with a free face, and under uniaxial stress a bar along the named direction with free sides, both by linear elasticity. Slopes are for the printed orientation under each equivalent plane or direction. The series takes at each sign the one that lowers the energy most, as if the defect could turn, and does so for the form and the saddle separately, so it gives the easiest copy of this hop, which needn't be enough for long-range travel. The barrier's slopes hold only while a strain splits the lowest form's orientations by less than kT.", "notes": ["Another saddle on the path lay within 0.15 eV of this one, and could become the highest under strain.", "Another form lay within 0.15 eV of the lowest, and could fall below it under strain.", "This charge needn't be the stable one at a given Fermi level.", "The series has no value for the saddle at a biaxial strain of +2%, since the search left this saddle."], "host_crystal": {"space_group": "Ia-3", "a_b_c_Å": {"r²SCAN": [10.609, 10.609, 10.609], "HSE06": [10.587, 10.587, 10.587], "PBEsol": [10.544, 10.544, 10.544]}, "volume_per_atom_Å3": {"r²SCAN": 14.93, "HSE06": 14.83, "PBEsol": 14.65}, "bulk_modulus_GPa": {"r²SCAN": 149, "HSE06": 149, "PBEsol": 149}, "elastic_constants_in_r²SCAN_GPa": {"C11": 223, "C12": 112, "C44": 75}, "band_gap_eV": {"r²SCAN": 4.67, "HSE06": 5.69, "PBEsol": 4.12}, "gap_under_pressure_meV_per_GPa": {"r²SCAN": 27.2, "HSE06": 28.9, "PBEsol": 25.6}}, "lowest_form": {"charge": -2, "net_spin_μB": 0, "structure_in_r²SCAN": {"point_group_within_0.1_Å": "1", "in_words": "One Ge has 5 O at 1.81 to 1.98 Å, and lies 0.27 Å from a site of Y, which in the perfect crystal has 6 neighbours at a mean 2.28 Å. A site of Y, which in the perfect crystal has 6 neighbours at a mean 2.28 Å, is empty, with 5 O at 2.54 to 2.65 Å and 1 O at 2.91 Å from its middle. The host's other largest moves are O by 0.79 Å, O by 0.46 Å, O by 0.43 Å and O by 0.43 Å.", "nearest_atoms_Å": ["Ge 1.28 0.08 -1.25", "O 0.37 -1.41 -0.75", "O 0.36 0.83 -2.68", "O 0.32 1.32 -0.15", "O 2.81 1.00 -0.51", "O 2.46 -0.93 -2.48", "O 0.42 -1.32 2.76", "O -2.99 1.16 -0.26", "O -2.56 1.44 2.98", "O -2.83 -1.81 2.52", "O 2.94 -1.82 0.46"]}, "Bader_charges_and_volumes_in_r²SCAN": "Ge +2.43 e and 7.8 Å³; the perfect host's O -1.47 e and 16.2 Å³; the perfect host's Y +2.21 e and 12.9 Å³", "elastic_dipole_eV": {"r²SCAN": [-0.9, -7.2, -3.3, -0.1, 1.3, 1.5], "HSE06": [-0.4, -6.6, -2.5, -0.3, 1.3, 1.2], "PBEsol": [-0.3, -6.1, -2.6, 0.0, 1.4, 1.5]}, "relaxation_volume_Å3": {"r²SCAN": -4.1, "HSE06": -3.4, "PBEsol": -3.2}, "relaxation_volume_with_the_Fermi_level_at_the_conduction_band_Å3": {"r²SCAN": -12.8, "HSE06": -12.7, "PBEsol": -11.4}}, "saddle": {"charge": -2, "net_spin_μB": 0, "structure_in_r²SCAN": {"point_group_within_0.1_Å": "1", "in_words": "One Ge has 5 O at 1.80 to 1.95 Å, and lies 0.24 Å from a site of Y, which in the perfect crystal has 6 neighbours at a mean 2.28 Å. One Y lies between the sites, with 3 O at 2.06 to 2.21 Å and 1 O at 2.70 Å. A site of Y, which in the perfect crystal has 6 neighbours at a mean 2.28 Å, is empty, with 6 O at 2.31 to 2.66 Å from its middle. A site of Y, which in the perfect crystal has 6 neighbours at a mean 2.28 Å, is empty, with 6 O at 2.19 to 2.57 Å from its middle. The host's other largest moves are O by 0.61 Å, O by 0.60 Å, O by 0.53 Å and O by 0.35 Å.", "nearest_atoms_Å": ["Ge -1.96 -0.95 0.63", "Y 0.98 0.50 0.15", "O -1.18 -2.37 -0.15", "O -3.41 -0.36 -0.40", "O -0.77 -0.39 2.00", "O -1.00 0.38 -0.40", "O -2.97 -2.13 1.81", "O 1.80 2.39 -0.56", "O 2.27 0.09 1.90", "O 1.98 -2.09 -0.62", "O 2.04 0.20 -2.94", "O -1.07 2.98 2.01", "O 2.08 3.17 2.48", "O -0.69 -2.94 -3.44", "O -1.14 0.33 -3.59"]}, "Bader_charges_and_volumes_in_r²SCAN": "Ge +2.45 e and 7.4 Å³; Y +2.20 e and 15.3 Å³", "elastic_dipole_eV": {"r²SCAN": [0.2, -13.2, -4.1, -1.9, 2.2, -1.9], "HSE06": [1.2, -12.2, -3.2, -1.8, 1.9, -2.0], "PBEsol": [0.7, -12.0, -3.4, -2.0, 2.4, -1.7]}, "relaxation_volume_Å3": {"r²SCAN": -6.2, "HSE06": -5.1, "PBEsol": -5.3}, "relaxation_volume_with_the_Fermi_level_at_the_conduction_band_Å3": {"r²SCAN": -14.9, "HSE06": -14.4, "PBEsol": -13.5}}, "hop": {"largest_moves_between_its_ends": "Y by (0.7, -1.3, -1.5) Å", "barrier_eV": {"r²SCAN": 2.56, "HSE06": 2.61, "PBEsol": 2.48}, "migration_dipole_eV": {"r²SCAN": [4.0, -9.4, -0.3, -1.9, 2.2, -1.9], "HSE06": [4.4, -9.1, 0.0, -1.8, 1.9, -2.0], "PBEsol": [3.7, -9.0, -0.4, -2.0, 2.4, -1.7]}, "migration_volume_Å3": {"r²SCAN": -2.0, "HSE06": -1.6, "PBEsol": -2.0}, "slopes_of_the_barrier": {"meV_per_%_of_biaxial_strain": {"(0 0 1)": {"r²SCAN": 51, "HSE06": 47, "PBEsol": 48}, "(0 1 0)": {"r²SCAN": -132, "HSE06": -133, "PBEsol": -125}, "(1 0 0)": {"r²SCAN": 137, "HSE06": 133, "PBEsol": 132}}, "meV_per_%_of_strain_under_uniaxial_stress": {"[1 1 0]": {"r²SCAN": 43, "HSE06": 43, "PBEsol": 39}, "[1 -1 0]": {"r²SCAN": -2, "HSE06": -5, "PBEsol": -1}, "[1 0 -1]": {"r²SCAN": -26, "HSE06": -31, "PBEsol": -21}, "[1 0 1]": {"r²SCAN": -79, "HSE06": -76, "PBEsol": -79}, "[0 1 -1]": {"r²SCAN": 33, "HSE06": 32, "PBEsol": 29}, "[0 1 1]": {"r²SCAN": 77, "HSE06": 75, "PBEsol": 77}}}, "classical_rates_with_an_assumed_prefactor_of_1e13_per_s": {"at_400_°C": {"log10_of_hops_per_s": {"r²SCAN": -6.2, "HSE06": -6.6, "PBEsol": -5.6}, "factor_at_1_GPa_of_pressure": {"r²SCAN": 1.2, "HSE06": 1.2, "PBEsol": 1.2}, "range_of_the_methods_in_decades": 1.0}}}, "agreement_of_the_methods": "Each of the defect's volumes and slopes has 3 methods. Of the 13 that aren't close to zero, they agree on every sign, and their range is a median 9% of the largest size.", "series_in_r²SCAN": {"hydrostatic_pressure": {"volume_change_%": [-1.5, 0.0, 1.5], "pressure_GPa": [2.31, 0.0, -2.16], "lowest_form": {"mean_distance_from_Ge_to_its_5_nearest_O_Å": [1.895, 1.903, 1.911], "mean_distance_from_an_empty_site_of_Y_to_its_neighbours_Å": [2.625, 2.655, 2.685]}, "saddle": {"mean_distance_from_Ge_to_its_5_nearest_O_Å": [1.888, 1.895, 1.901], "mean_distance_from_an_empty_site_of_Y_to_its_neighbours_less_any_that_has_left_its_site_Å": [2.452, 2.472, 2.493]}, "barrier_eV": [2.525, 2.559, 2.582]}, "biaxial_strain_on_(0 0 1)_unless_another_is_named": {"strain_%": [-2.0, -1.0, 0.0, 1.0, 2.0], "stress_GPa": [-4.7, -2.29, 0.0, 2.16, 4.2], "volume_change_per_unit_strain": 0.99, "lowest_form": {"plane": ["(1 0 0)", "(1 0 0)", null, "(0 1 0)", "(0 1 0)"], "mean_distance_from_Ge_to_its_5_nearest_O_Å": [1.89, 1.896, 1.903, 1.906, 1.908], "mean_distance_from_an_empty_site_of_Y_to_its_neighbours_Å": [2.62, 2.637, 2.655, 2.68, 2.706]}, "saddle": {"plane": ["(1 0 0)", "(1 0 0)", null, "(0 1 0)", null], "mean_distance_from_Ge_to_its_5_nearest_O_Å": [1.887, 1.891, 1.895, 1.897, null], "mean_distance_from_an_empty_site_of_Y_to_its_neighbours_less_any_that_has_left_its_site_Å": [2.447, 2.459, 2.472, 2.487, null]}, "barrier_eV": [2.382, 2.475, 2.559, 2.471, null]}, "uniaxial_stress_along_[1 1 0]_unless_another_is_named": {"strain_%": [-1.0, 0.0, 1.0], "stress_GPa": [-1.81, 0.0, 1.76], "volume_change_per_unit_strain": 0.4, "lowest_form": {"direction": ["[0 1 1]", null, "[1 0 1]"], "mean_distance_from_Ge_to_its_5_nearest_O_Å": [1.899, 1.903, 1.905], "mean_distance_from_an_empty_site_of_Y_to_its_neighbours_Å": [2.648, 2.655, 2.664]}, "saddle": {"direction": ["[0 1 1]", null, "[1 0 1]"], "mean_distance_from_Ge_to_its_5_nearest_O_Å": [1.894, 1.895, 1.897], "mean_distance_from_an_empty_site_of_Y_to_its_neighbours_less_any_that_has_left_its_site_Å": [2.466, 2.472, 2.476]}, "barrier_eV": [2.505, 2.559, 2.518]}}, "run_times": ["r²SCAN relaxation and search for lower states of the perfect supercell, in the DFT code (160 atoms): 117 s on 16 vCPUs (AMD EPYC).", "r²SCAN relaxation and search for lower states, in the DFT code (159 atoms): 238 s on 16 vCPUs (Intel Xeon).", "r²SCAN relaxations and searches for lower states under strain of the perfect supercell, in the DFT code, 5 runs (160 atoms): 205 to 466 s each on 16 vCPUs (AMD EPYC).", "r²SCAN relaxations and searches for lower states under strain, in the DFT code (159 atoms): 1,460 s on 16 vCPUs (AMD EPYC).", "r²SCAN saddle search and search for lower states, in the DFT code (159 atoms): 2,146 s on 16 vCPUs (Intel Xeon).", "r²SCAN saddle searches and searches for lower states under strain, in the DFT code (159 atoms): 2,221 s on 16 vCPUs (AMD EPYC).", "HSE06 relaxation and search for lower states of the perfect supercell, in the DFT code (160 atoms): 39 s on one H200.", "HSE06 relaxation and search for lower states, in the DFT code (159 atoms): 44 s on one H100.", "HSE06 saddle search and search for lower states, in the DFT code (159 atoms): 42 s on one H100.", "PBEsol relaxation and search for lower states of the perfect supercell, in the DFT code (160 atoms): 136 s on 8 vCPUs (AMD EPYC).", "PBEsol relaxation and search for lower states, in the DFT code (159 atoms): 288 s on 8 vCPUs (Intel Xeon).", "PBEsol saddle search and search for lower states, in the DFT code (159 atoms): 214 s on 8 vCPUs (Intel Xeon)."]}